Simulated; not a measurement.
{"formula": "MnCrVS4", "space_group": "Cm", "property": "electric field gradients and quadrupole couplings", "method": {"name": "r²SCAN", "program": "dft", "known_error": "In our tests on 74 crystals, none a known magnet or with a U, 83 quadrupole couplings lay typically 10% from the measured ones, but small ones can be far off, and in four salts with nearly degenerate d orbitals Fe's Mössbauer splittings were mostly 1.6 to 3 times too large."}, "notes": ["The gradients are for atoms at rest. Vzz is the tensor's principal value of largest size. A coupling is the size of eQVzz/h, for the isotope's tabulated quadrupole moment Q (Stone, IAEA, INDC(NDS)-0833, 2021). A site's number counts its element's sites in the structure's order.", "The gradients are those of the magnetic state, whose order, uneven filling of the orbitals or slight distortion can give a site a gradient or an asymmetry that the structure's symmetry forbids. Where it makes a site's atoms differ, the largest is given. An NQR line leaves out the hyperfine field of that order, which would split it.", "The remaining notes are on the crystal's structure and ground state.", "r²SCAN can give a metal moments that are too large, or that the real one lacks, and can choose the wrong order."], "caution": "Some of these results are doubtful; see the notes after them.", "structure": {"cell": {"a": 12.707, "b": 3.452, "c": 6.1, "beta": 117.37}, "sites": [["Mn", "2a", 0, 0, 0], ["Cr", "2a", 0.4785, 0, 0.4391], ["V", "2a", 0.7397, 0, 0.7146], ["S", "2a", 0.1026, 0, 0.7392], ["S", "2a", 0.3683, 0, 0.6805], ["S", "2a", 0.6149, 0, 0.2719], ["S", "2a", 0.8628, 0, 0.1707]], "relaxed_in": "r²SCAN", "starting_structure": "a calculated one from the Open Quantum Materials Database"}, "values": {"sites": {"Mn": {"Vzz_1e21_V_per_m2": 1.95, "asymmetry": 0.64, "isotope": "55Mn", "quadrupole_coupling_size_MHz": 15.6, "highest_NQR_line_MHz": 4.37}, "Cr": {"Vzz_1e21_V_per_m2": 2.0, "asymmetry": 0.41, "isotope": "53Cr", "quadrupole_coupling_size_MHz": 7.26, "highest_NQR_line_MHz": 3.73}, "V": {"Vzz_1e21_V_per_m2": -1.33, "asymmetry": 0.64, "Vzz_axis": "at 67° to its shortest bond (to S)", "isotope": "51V", "quadrupole_coupling_size_MHz": 1.68, "highest_NQR_line_MHz": 0.344}, "S1": {"Vzz_1e21_V_per_m2": 1.38, "asymmetry": 0.94, "isotope": "33S", "quadrupole_coupling_size_MHz": 2.32, "highest_NQR_line_MHz": 1.32}, "S2": {"Vzz_1e21_V_per_m2": -1.77, "asymmetry": 0.82, "isotope": "33S", "quadrupole_coupling_size_MHz": 2.98, "highest_NQR_line_MHz": 1.64}, "S3": {"Vzz_1e21_V_per_m2": 1.65, "asymmetry": 0.71, "isotope": "33S", "quadrupole_coupling_size_MHz": 2.78, "highest_NQR_line_MHz": 1.5}, "S4": {"Vzz_1e21_V_per_m2": -1.34, "asymmetry": 0.86, "isotope": "33S", "quadrupole_coupling_size_MHz": 2.25, "highest_NQR_line_MHz": 1.25}}}, "ground_state": {"method": "r²SCAN", "program": "dft", "energy_above_hull_meV_per_atom": 62, "magnetic_order": "antiferromagnetic"}, "notes_on_the_results": {"notes": ["By Löwdin's projections, V's d orbitals hold 3.77 electrons, and dxy + dx²−y² − (dxz + dyz)/2 − dz² is −0.08, with z along the axis of Vzz. These counts move charge from anions to cations, so they compare only between sites with like neighbours, and to about 0.03 electron. A positive imbalance makes Vzz more positive, but uneven p orbitals, which aren't counted, often outweigh it.", "At Mn, Cr, S1, S2, S3 and S4, a coarser mesh of k-points may change the gradient by up to a quarter, or by 0.04 × 10²¹ V/m² where it is small.", "Where the asymmetry is near 1, Vzz's sign and axis say little.", "The remaining notes are on the crystal's structure and ground state.", "In its magnetic order, a distortion strains the crystal by up to 2.2% and shifts atoms by up to 0.07 Å, which is averaged out in the structure that is given.", "The ground state's bands, in r²SCAN, touch or overlap only slightly, and that functional can close a real gap."]}, "run_times": {"this_property": ["r²SCAN single point with electric field gradients, 2 runs (14 atoms, spin-polarised): 53 s (392 k-points) and 2.3 min (810 k-points) on 16 vCPUs (AMD EPYC).", "r²SCAN single point (14 atoms, 384 k-points, spin-polarised): 89 s on 16 vCPUs (AMD EPYC).", "Together these used 74 vCPU-minutes."]}}